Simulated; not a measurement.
{"formula": "Y2Ga3Si2", "space_group": "C2/m", "property": "Bader charges", "method": {"name": "r²SCAN, with Bader's analysis of the density", "program": "our DFT code", "known_error": "In our tests on over 100 crystals, our DFT code's and VASP's mean charges of an element differed by 0.01 e in the median, and by about 0.3 e at most, in perchlorates, where our DFT code's match a calculation with all the electrons."}, "notes": ["Sites are numbered by element in the order of the structure's list, and are given only where an element's atoms differ by 0.05 e or more.", "A Bader charge is not an oxidation state: in a salt it's usually smaller, and in an alloy it also counts how the atoms share the space.", "Our own script averages the atoms' charges, and gives any maximum of the density on a bond between two like atoms of a non-metal or metalloid to those atoms.", "Electrons between the atoms, as in an electride, count as an atom's unless the density has a maximum there."], "structure": {"cell": {"a": 10.278, "b": 4.037, "c": 6.605, "beta": 101.73}, "sites": [["Y", "4i", 0.3811, 0, 0.6861], ["Ga", "2a", 0, 0, 0], ["Ga", "4i", 0.304, 0, 0.1412], ["Si", "4i", 0.0929, 0, 0.6346]], "relaxed_in": "r²SCAN", "starting_structure": "a calculated one from the Alexandria database"}, "values": {"mean_charges_e": {"Y": 1.55, "Ga": -0.34, "Si": -1.04}, "charges_of_unlike_sites_e": {"Ga1": -0.42, "Ga2": -0.3}, "mean_basin_volumes_Å3": {"Y": 15.7, "Ga": 19.7, "Si": 21.9}}, "ground_state": {"method": "r²SCAN", "program": "our DFT code", "energy_above_hull_meV_per_atom": 82, "magnetic_order": "none"}, "run_times": {"this_property": ["Our DFT code, r²SCAN single point with Bader charges (7 atoms, 750 k-points): 11 s on 16 vCPUs (AMD EPYC)."]}}